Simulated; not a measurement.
{"formula": "Sr2AgZn4Sn3", "space_group": "P-4m2", "property": "optical response and colour of a metal", "method": {"name": "r²SCAN", "program": "dft", "known_error": "In our tests on 21 metals, its reflectance near 633 nm missed the measured one by 4 percentage points in the median, but by 19 to 28 in copper, TiN and AuAl₂, and in an earlier test by 38 in VN."}, "notes": ["The spectrum is that of independent particles, without local fields or spin–orbit coupling. The free electrons' damping isn't calculated, but taken as 0.1 eV. The transitions between bands are smeared by 0.1 eV, and their lifetimes, which would smooth peaks and dips, are left out.", "A reflectance is a flat surface's at normal incidence, and the colour is that of its mirror reflection in daylight. They and ε are means over polarisations. The film is free-standing and has that mean ε, and the sunlight is AM1.5G. The sphere is far smaller than the wavelength, and a value for a range is a mean over photon energy.", "The lowest plasmon is taken as the first energy at which ε₁ rises through zero with an ε₂ under 2, or under 5 if that zero is sharp. The strongest peak of energy loss can lie far higher. Over 8 eV ε₁ often grazes zero, so the plasmon can be many eV wide, and another zero could have counted. Its energy hasn't been tested against measurement."], "structure": {"cell": {"a": 4.509, "c": 11.423}, "sites": [["Sr", "2g", 0, 0.5, 0.2503], ["Ag", "1a", 0, 0, 0], ["Zn", "1c", 0.5, 0.5, 0.5], ["Zn", "1d", 0, 0, 0.5], ["Zn", "2g", 0, 0.5, 0.8679], ["Sn", "1b", 0.5, 0.5, 0], ["Sn", "2g", 0, 0.5, 0.6358]], "relaxed_in": "r²SCAN", "starting_structure": "a calculated one from the Alexandria database"}, "values": {"unscreened_plasma_energy_of_free_electrons_eV": 4.29, "least_unscreened_plasma_energy_over_polarisations_eV": 2.87, "polarisation_of_plasmon_and_onset": "across c", "lowest_plasmon_eV": 11.81, "interband_onset_eV": null, "reflectance_percent": {"450 nm": 55, "550 nm": 55, "633 nm": 52, "650 nm": 51}, "permittivity_at_633_nm": {"ε1": 9.0, "ε2": 23}, "interband_ε2": {"0.5 eV": 25, "0.75 eV": 21, "1 eV": 19, "1.25 eV": 17, "1.5 eV": 17, "2 eV": 23, "3 eV": 17, "5 eV": 5.4}, "colour_CIELAB": {"L*": 79, "a*": -1, "b*": -1, "C*": 1}, "sunlight_absorbed_by_an_opaque_piece_percent": 45, "daylight_through_a_10_nm_film_percent": 19, "width_of_hyperbolic_range_eV": 0.0, "absorption_of_a_small_sphere_in_water_um2_per_um3": {"400 to 700 nm": 12, "700 to 1350 nm": 7.0}, "mean_interband_ε2_from_800_to_2500_nm": 19}, "ground_state": {"method": "r²SCAN", "program": "dft", "energy_above_hull_meV_per_atom": 19, "magnetic_order": "none"}, "notes_on_the_results": {"notes": ["The free electrons' plasma energy is 4.29 eV (4.8 across c and 2.9 along c). The plasmon is given for light polarised across c, where the crystal conducts best. That polarisation's ε₁ first rises through zero at 1.29 eV, but with an ε₂ of 13 that is too damped to count as a plasmon. The lowest zero that is sharp, or has little loss, is the plasmon at 11.81 eV.", "Up to 8 eV, the mean ε₂ of the transitions between bands has a local peak of 25 at 2.1 eV. For light polarised across c, the ε₂ of the transitions between bands is already over 1 at 0.3 eV, the lowest energy that is looked at, so no onset is given. A clear window, in which it stays under 1 just above the plasmon, is looked for only where the plasmon lies under 5 eV.", "At 633 nm, depending on the polarisation, it reflects 50% across c and 56% along c, a contrast of 6 points.", "Between 0.5 and 5 eV, a small sphere of it in water absorbs with its most prominent peak at 1.52 eV, where its cross-section for each volume is 8.3 μm² per μm³ and ε is 3.6 + 12i for the polarisation that absorbs most. By 5 eV that cross-section has risen further, to 97. The sphere's plasmon needs ε₁ near −3.5 and a small ε₂.", "From 0.47 eV to 1.29 eV, ε₁ is negative for one polarisation and positive for another, and that is the widest of several such stretches. But to count as hyperbolic it has to be larger in size than ε₂ in both, and no such range is 0.05 eV wide. Within that stretch it comes nearest at 0.65 eV, where ε is −47 + 25i across c and 22 + 31i along c."]}, "run_times": {"this_property": ["r²SCAN single point with independent-particle optics (10 atoms, 256 k-points, 128-point k-mesh for the optics, 142 bands, k·p interpolation between the k-points): 1.8 min on 4 vCPUs (AMD EPYC)."]}}